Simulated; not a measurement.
{"formula": "Bi(HSeO3)(SeO3)", "space_group": "Cc", "property": "Raman spectrum", "method": {"name": "harmonic modes at Γ, from force constants by displacements in r²SCAN+rVV10, and Born charges and Raman tensors by perturbation theory in r²SCAN, with Placzek's formula for a powder's areas at 532 nm and 300 K, off resonance", "program": "The DFT code, with our own scripts for the modes, their symmetries and their areas", "known_error": "In our tests on 40 insulators, half of 110 measured Raman lines were met within 1.4%, and nine in ten within 7%; the line of largest area was the one that is measured strongest in 8 of 10 crystals (whose spectra we took from memory), and no efficiency was set against a measured one."}, "notes": ["Strongest means of largest area. Widths aren't calculated, and a narrow line may stand taller.", "Only a few kinds of bond are examined in naming a mode's motion, so it may also stretch others.", "The vibrations are calculated without spin–orbit coupling, which can shift them with such heavy atoms.", "The remaining notes are on the crystal's structure and ground state.", "Without spin–orbit coupling, a wide gap in r²SCAN+rVV10 of an oxide of Bi is typically within about 10% of the measured edge of absorption.", "With spin–orbit coupling a gap in r²SCAN+rVV10 is usually too narrow, so it needn't be nearer the real one than the gap without."], "caution": "Some of these results are doubtful; see the notes after them.", "structure": {"cell": {"a": 5.585, "b": 6.73, "c": 15.044, "beta": 90.17}, "sites": [["Bi", "4a", 0, 0.2058, 0], ["H", "4a", -0.0855, -0.1336, 0.7089], ["Se", "4a", 0.4789, 0.1176, 0.1334], ["Se", "4a", 0.4879, 0.2472, 0.8471], ["O", "4a", 0.2166, 0.153, 0.4047], ["O", "4a", 0.2423, 0.2562, 0.6289], ["O", "4a", 0.2517, 0.3504, 0.9012], ["O", "4a", 0.2737, 0.2976, 0.1124], ["O", "4a", 0.4689, 0.0258, 0.0249], ["O", "4a", 0.5017, 0.4244, 0.7607]], "relaxed_in": "r²SCAN+rVV10", "starting_structure": "a calculated one from the Materials Project"}, "values": {"lines_allowed_by_symmetry": 57, "strongest_line_cm-1": 841, "strongest_line_percent_of_area": 9, "strongest_line_efficiency_1e-9_per_cm_per_sr": 100, "total_efficiency_1e-9_per_cm_per_sr": 1200, "lines": [{"frequency_cm-1": 22, "symmetry": "A′", "area_percent_of_strongest": null, "kinetic_energy_and_motion": "Bi 55%, Se 27%, O 18%"}, {"frequency_cm-1": 28, "symmetry": "A″", "area_percent_of_strongest": null, "kinetic_energy_and_motion": "Bi 54%, Se 27%, O 18%"}, {"frequency_cm-1": 44, "symmetry": "A″", "area_percent_of_strongest": null, "kinetic_energy_and_motion": "Bi 43%, Se 35%, O 22%"}, {"frequency_cm-1": 59, "symmetry": "A′", "area_percent_of_strongest": 14, "kinetic_energy_and_motion": "Se 50%, O 45%"}, {"frequency_cm-1": 79, "symmetry": "A′", "area_percent_of_strongest": 15, "kinetic_energy_and_motion": "O 60%, Se 28%"}, {"frequency_cm-1": 83, "symmetry": "A″", "area_percent_of_strongest": 6, "kinetic_energy_and_motion": "Se 47%, O 41%"}, {"frequency_cm-1": 91, "symmetry": "A″", "area_percent_of_strongest": 14, "kinetic_energy_and_motion": "O 59%, Bi 30%"}, {"frequency_cm-1": 93, "symmetry": "A′", "area_percent_of_strongest": 9, "kinetic_energy_and_motion": "O 48%, Bi 35%, Se 17%"}, {"frequency_cm-1": 97, "symmetry": "A″", "area_percent_of_strongest": 26, "kinetic_energy_and_motion": "O 35%, Se 34%, Bi 31%"}, {"frequency_cm-1": 110, "symmetry": "A″", "area_percent_of_strongest": 4, "kinetic_energy_and_motion": "Se 46%, O 44%"}, {"frequency_cm-1": 118, "symmetry": "A′", "area_percent_of_strongest": 32, "kinetic_energy_and_motion": "Se 51%, O 28%, Bi 21%"}, {"frequency_cm-1": 119, "symmetry": "A″", "area_percent_of_strongest": 3, "kinetic_energy_and_motion": "Se 55%, O 35%"}, {"frequency_cm-1": 122, "symmetry": "A′", "area_percent_of_strongest": 13, "kinetic_energy_and_motion": "Se 40%, O 36%, Bi 24%"}, {"frequency_cm-1": 123, "symmetry": "A″", "area_percent_of_strongest": 4, "kinetic_energy_and_motion": "Se 48%, O 45%"}, {"frequency_cm-1": 138, "symmetry": "A′", "area_percent_of_strongest": 6, "kinetic_energy_and_motion": "O 53%, Se 39%"}, {"frequency_cm-1": 148, "symmetry": "A′", "area_percent_of_strongest": 5, "kinetic_energy_and_motion": "O 66%, Se 27%"}, {"frequency_cm-1": 163, "symmetry": "A″", "area_percent_of_strongest": 1, "kinetic_energy_and_motion": "O 73%, Se 19%; turns SeO₃ groups"}, {"frequency_cm-1": 172, "symmetry": "A′", "area_percent_of_strongest": 61, "kinetic_energy_and_motion": "Se 54%, Bi 27%, O 19%; shifts SeO₃ groups"}, {"frequency_cm-1": 175, "symmetry": "A″", "area_percent_of_strongest": 12, "kinetic_energy_and_motion": "O 49%, Se 37%"}, {"frequency_cm-1": 186, "symmetry": "A″", "area_percent_of_strongest": 2, "kinetic_energy_and_motion": "O 66%, Se 18%, Bi 15%"}, {"frequency_cm-1": 191, "symmetry": "A′", "area_percent_of_strongest": 40, "kinetic_energy_and_motion": "O 85%"}, {"frequency_cm-1": 212, "symmetry": "A″", "area_percent_of_strongest": 8, "kinetic_energy_and_motion": "O 68%"}, {"frequency_cm-1": 214, "symmetry": "A′", "area_percent_of_strongest": 15, "kinetic_energy_and_motion": "O 79%"}, {"frequency_cm-1": 256, "symmetry": "A′", "area_percent_of_strongest": 4, "kinetic_energy_and_motion": "O 90%; turns SeO₃ groups"}, {"frequency_cm-1": 258, "symmetry": "A″", "area_percent_of_strongest": 8, "kinetic_energy_and_motion": "O 90%; turns SeO₃ groups"}, {"frequency_cm-1": 320, "symmetry": "A′", "area_percent_of_strongest": 55, "kinetic_energy_and_motion": "O 89%"}, {"frequency_cm-1": 333, "symmetry": "A″", "area_percent_of_strongest": 5, "kinetic_energy_and_motion": "O 90%"}, {"frequency_cm-1": 341, "symmetry": "A′", "area_percent_of_strongest": 37, "kinetic_energy_and_motion": "O 92%; bends HSeO₃ groups"}, {"frequency_cm-1": 351, "symmetry": "A″", "area_percent_of_strongest": 6, "kinetic_energy_and_motion": "O 91%; bends HSeO₃ groups"}, {"frequency_cm-1": 351, "symmetry": "A′", "area_percent_of_strongest": 15, "kinetic_energy_and_motion": "O 86%; bends SeO₃ groups"}, {"frequency_cm-1": 370, "symmetry": "A″", "area_percent_of_strongest": 8, "kinetic_energy_and_motion": "O 89%"}, {"frequency_cm-1": 381, "symmetry": "A′", "area_percent_of_strongest": 42, "kinetic_energy_and_motion": "O 86%"}, {"frequency_cm-1": 386, "symmetry": "A″", "area_percent_of_strongest": 9, "kinetic_energy_and_motion": "O 88%; bends HSeO₃ groups"}, {"frequency_cm-1": 396, "symmetry": "A″", "area_percent_of_strongest": 9, "kinetic_energy_and_motion": "O 87%; bends SeO₃ groups"}, {"frequency_cm-1": 400, "symmetry": "A′", "area_percent_of_strongest": 24, "kinetic_energy_and_motion": "O 88%"}, {"frequency_cm-1": 444, "symmetry": "A′", "area_percent_of_strongest": 56, "kinetic_energy_and_motion": "O 75%, Se 23%; bends HSeO₃ groups"}, {"frequency_cm-1": 444, "symmetry": "A″", "area_percent_of_strongest": 13, "kinetic_energy_and_motion": "O 75%, Se 22%; bends HSeO₃ groups"}, {"frequency_cm-1": 506, "symmetry": "A′", "area_percent_of_strongest": 45, "kinetic_energy_and_motion": "O 84%; bends SeO₃ groups"}, {"frequency_cm-1": 519, "symmetry": "A″", "area_percent_of_strongest": 9, "kinetic_energy_and_motion": "O 86%; bends SeO₃ groups"}, {"frequency_cm-1": 642, "symmetry": "A′", "area_percent_of_strongest": 20, "kinetic_energy_and_motion": "O 85%; stretches Se–O antisymmetrically"}, {"frequency_cm-1": 671, "symmetry": "A″", "area_percent_of_strongest": 11, "kinetic_energy_and_motion": "O 85%; stretches Se–O antisymmetrically"}, {"frequency_cm-1": 679, "symmetry": "A′", "area_percent_of_strongest": 58, "kinetic_energy_and_motion": "O 82%, Se 17%; stretches Se–O"}, {"frequency_cm-1": 686, "symmetry": "A″", "area_percent_of_strongest": 21, "kinetic_energy_and_motion": "O 81%, Se 17%; stretches Se–O"}, {"frequency_cm-1": 698, "symmetry": "A′", "area_percent_of_strongest": 5, "kinetic_energy_and_motion": "O 81%, Se 17%; stretches Se–O antisymmetrically"}, {"frequency_cm-1": 701, "symmetry": "A″", "area_percent_of_strongest": 45, "kinetic_energy_and_motion": "O 83%, Se 17%; stretches Se–O antisymmetrically"}, {"frequency_cm-1": 713, "symmetry": "A″", "area_percent_of_strongest": 12, "kinetic_energy_and_motion": "O 80%, Se 17%; stretches Se–O antisymmetrically"}, {"frequency_cm-1": 715, "symmetry": "A′", "area_percent_of_strongest": 41, "kinetic_energy_and_motion": "O 83%, Se 16%; stretches Se–O antisymmetrically"}, {"frequency_cm-1": 781, "symmetry": "A′", "area_percent_of_strongest": 43, "kinetic_energy_and_motion": "O 53%, H 42%"}, {"frequency_cm-1": 784, "symmetry": "A″", "area_percent_of_strongest": 6, "kinetic_energy_and_motion": "H 54%, O 43%"}, {"frequency_cm-1": 811, "symmetry": "A′", "area_percent_of_strongest": 22, "kinetic_energy_and_motion": "O 48%, H 47%"}, {"frequency_cm-1": 821, "symmetry": "A″", "area_percent_of_strongest": 15, "kinetic_energy_and_motion": "O 54%, H 40%; stretches Se–O symmetrically"}, {"frequency_cm-1": 841, "symmetry": "A′", "area_percent_of_strongest": 100, "kinetic_energy_and_motion": "O 85%; stretches Se–O symmetrically"}, {"frequency_cm-1": 855, "symmetry": "A″", "area_percent_of_strongest": 11, "kinetic_energy_and_motion": "O 89%; stretches Se–O symmetrically"}, {"frequency_cm-1": 1254, "symmetry": "A′", "area_percent_of_strongest": 1, "kinetic_energy_and_motion": "H 93%; bends HSeO₃ groups"}, {"frequency_cm-1": 1255, "symmetry": "A″", "area_percent_of_strongest": "<1", "kinetic_energy_and_motion": "H 93%; bends HSeO₃ groups"}, {"frequency_cm-1": 3129, "symmetry": "A′", "area_percent_of_strongest": 93, "kinetic_energy_and_motion": "H 94%; stretches O–H"}, {"frequency_cm-1": 3178, "symmetry": "A″", "area_percent_of_strongest": 3, "kinetic_energy_and_motion": "H 94%; stretches O–H"}], "optical_modes_by_where_symmetry_allows_them": {"Raman and infrared": "28A′ + 29A″"}, "mean_electronic_permittivity": 3.78}, "ground_state": {"method": "r²SCAN+rVV10", "program": "dft", "energy_above_hull_meV_per_atom": 7, "magnetic_order": "none"}, "notes_on_the_results": {"notes": ["Its lines under 50 cm⁻¹ aren't counted among the strongest, in the shares or in the efficiencies. They lie close to the laser's own line, and their areas go nearly as the inverse square of an unsure frequency. As calculated, and in percent of the strongest line above 50 cm⁻¹, those areas are 4 at 22, under 1 at 28 and 7 at 44 cm⁻¹.", "The line at 3129 cm⁻¹ is 93% as strong as the strongest, so a small error could make them change places.", "In the vibration at 841 cm⁻¹, with the largest move of an atom taken as 0.1 Å, the first-order changes of length include +0.01 to +0.08 Å for Se–O (1.68 to 1.77 Å long, and changing most at 1.68) and −0.05 to −0.01 Å for Bi–O (2.19 to 2.43 Å long, and changing most at 2.33).", "For the three strongest lines above 50 cm⁻¹, the sites with at least 15% of the kinetic energy are: O1 (46%) and O3 (21%) in the A′ line at 841 cm⁻¹; H (94%) in the A′ line at 3129 cm⁻¹; Se1 (53%) and Bi (27%) in the A′ line at 172 cm⁻¹. An element's sites are numbered in the structure's order.", "Polar modes are given at their transverse frequencies, with only the Raman area that is scattered within about 15 cm⁻¹ of those. Their longitudinal and oblique waves scatter at other frequencies, up to 3186 cm⁻¹, and are left out of the lines, the total and the shares.", "In its harmonic spectrum, by frozen waves, a mode at Γ or on the zone's boundary is too soft, beside the calculation's noise, to be sure of its frequency or that it's real."]}, "run_times": {"this_property": ["r²SCAN+rVV10 finite-difference Γ-point phonons with their ground state (20 atoms, 32 k-points): 3.6 min on 16 vCPUs (AMD EPYC).", "r²SCAN DFPT permittivity and Born charges with their ground state (20 atoms, 32 k-points, further k-points of its own for the field's response): 27 s on 16 vCPUs (AMD EPYC).", "r²SCAN DFPT Raman tensors and χ⁽²⁾ with their ground state (20 atoms, 16 k-points, 72-point k-mesh for the density and further k-points of its own for the field's response): 3.2 min on 16 vCPUs (Intel Xeon).", "Together these used 1.9 vCPU-hours."]}}